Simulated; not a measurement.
{"formula": "Ca3Ni6As5", "space_group": "Pmmn", "property": "Bader charges", "method": {"name": "r²SCAN, with Bader's analysis of the density", "program": "our DFT code", "known_error": "In our tests on over 100 crystals, our DFT code's and VASP's mean charges of an element differed by 0.01 e in the median, and by about 0.3 e at most, in perchlorates, where our DFT code's match a calculation with all the electrons."}, "notes": ["Sites are numbered by element in the order of the structure's list, and are given only where an element's atoms differ by 0.05 e or more.", "A Bader charge is not an oxidation state: in a salt it's usually smaller, and in an alloy it also counts how the atoms share the space.", "Our own script averages the atoms' charges, and gives any maximum of the density on a bond between two like atoms of a non-metal or metalloid to those atoms.", "Electrons between the atoms, as in an electride, count as an atom's unless the density has a maximum there."], "values": {"mean_charges_e": {"Ca": 1.39, "Ni": -0.08, "As": -0.74}, "charges_of_unlike_sites_e": {"Ni1": -0.14, "Ni2": -0.03, "Ni3": -0.02, "Ni4": -0.13, "As1": -0.85, "As2": -0.67, "As3": -0.74}, "mean_basin_volumes_Å3": {"Ca": 12.8, "Ni": 13.7, "As": 21.2}}, "structure": {"origin_choice": 2, "cell": {"a": 3.89, "b": 11.888, "c": 9.791}, "sites": [["Ca", "2a", 0.25, 0.25, 0.2463], ["Ca", "4e", 0.25, 0.5917, 0.2471], ["Ni", "2b", 0.25, 0.75, 0.0015], ["Ni", "2b", 0.25, 0.75, 0.5176], ["Ni", "4e", 0.25, 0.0785, 0.4927], ["Ni", "4e", 0.25, 0.5637, 0.8883], ["As", "2a", 0.25, 0.25, 0.6134], ["As", "4e", 0.25, 0.1212, 0.9874], ["As", "4e", 0.25, 0.5781, 0.6444]], "relaxed_in": "r²SCAN", "starting_structure": "a calculated one from the Alexandria database"}, "ground_state": {"method": "r²SCAN", "program": "our DFT code", "energy_above_hull_meV_per_atom": 13, "magnetic_order": "none"}, "run_times": {"this_property": ["Our DFT code, r²SCAN single point with Bader charges (28 atoms, 216 k-points): 88 s on 16 vCPUs (Intel Xeon)."]}}